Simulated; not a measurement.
{"formula": "ThIrIn5", "space_group": "P4/mmm", "property": "relaxed structure and formation energy", "method": {"name": "r²SCAN", "program": "our DFT code", "known_error": "On alloys and other crystals with few anions or none in our tests, it missed measured formation enthalpies by 0.05 eV per atom and volumes by 1.5% on average. Its competing phases and elements may have used any of our builds. Put on one zero, their energies agreed within 0.13 meV per atom in nine of ten, but about one magnetic run in fifty ended in another state."}, "notes": ["A learned potential took the relaxation's first steps, and DFT finished it. No distortion of lower symmetry was looked for, except any that an order of spins or orbitals brings, so the crystal may be unstable against one.", "The values with spin–orbit coupling rest on a further run, with no atom moved. All the others leave it out. In our tests on ThN and ThTe, the coupling raised the formation energy by 0.01 eV per atom in our DFT code, but by 0.06 and 0.03 in VASP.", "The hull is built from a list of measured and predicted phases of these elements, in the same method. Most of those were relaxed by a learned potential and then loosely by DFT, which in a few left the potential's cell as it was.", "In our tests the cohesive energies of 22 transition metals missed by 0.4 eV per atom on average, and a compound carries its elements' errors in proportion.", "In our tests the cohesive energies of Th to Cm missed by up to 1 eV per atom.", "The states at the Fermi level are averaged over about 0.1 eV.", "A label such as In1 counts that element's sites, in the structure's order.", "The formation energy is relative to fcc Th, fcc Ir and tetragonal In.", "Our list of phases has no other structure of this formula, so none was compared.", "Thorium has no stable isotope, so this crystal is radioactive."], "structure": {"cell": {"a": 4.712, "c": 7.53}, "sites": [["Th", "1a", 0, 0, 0], ["Ir", "1b", 0, 0, 0.5], ["In", "1c", 0.5, 0.5, 0], ["In", "4i", 0, 0.5, 0.3055]], "relaxed_in": "r²SCAN", "before_relaxation": {"source": "a calculated one from the Alexandria database", "space_group": "P4/mmm", "cell": {"a": 4.749, "c": 7.544}, "sites": [["Th", "1a", 0, 0, 0], ["Ir", "1b", 0, 0, 0.5], ["In", "1c", 0.5, 0.5, 0], ["In", "4i", 0, 0.5, 0.3038]]}}, "values": {"formation_energy_eV_per_atom": -0.447, "energy_above_hull_meV_per_atom": 0, "cohesive_energy_eV_per_atom": 4.03, "band_gap_eV": 0.0, "states_at_fermi_level_per_eV_per_atom": 0.53, "unenhanced_sommerfeld_coefficient_mJ_per_K2_per_mol_of_atoms": 1.24, "density_g_per_cm3": 9.91, "volume_Å3_per_atom": 23.89, "magnetic_order": "none", "formation_energy_with_spin_orbit_eV_per_atom": -0.445, "band_gap_with_spin_orbit_eV": 0.0, "states_at_fermi_level_with_spin_orbit_per_eV_per_atom": 0.5, "dimensions_of_bonding": 3, "is_polar": false, "nearest_neighbours_Å": {"Ir–In": 2.77, "In–In": 2.93, "Th–In": 3.29}, "neighbours": {"Th": "12 In (8 at 3.29 and 4 at 3.33 Å)", "Ir": "8 In at 2.77 Å [cube]", "In1": "8 In at 3.29 Å and 4 Th at 3.33 Å [cuboctahedron]", "In2": "2 Ir at 2.77 Å, 7 In (1 at 2.93, 2 at 3.29 and 4 at 3.33 Å) and 2 Th at 3.29 Å"}, "shortest_distances_of_other_pairs_Å": {"Th–Ir": 3.77}, "lowest_mixture_of_other_formulas": [{"formula": "Th2IrIn8", "space_group": "P4/mmm", "share_of_atoms": 0.698, "formation_energy_eV_per_atom": -0.45, "structure_is_by_analogy": true}, {"formula": "IrIn3", "space_group": "Pnma", "share_of_atoms": 0.254, "formation_energy_eV_per_atom": -0.269, "structure_is_from": "the Materials Project"}, {"formula": "ThIrIn", "space_group": "P-62m", "share_of_atoms": 0.048, "formation_energy_eV_per_atom": -0.874, "structure_is_by_analogy": true}], "energy_above_that_mixture_meV_per_atom": -23}, "notes_on_the_results": {"notes": ["The relaxed crystal is itself among the listed phases, one built by analogy with a form of CeIrIn₅.", "No lower state came from starting with parallel or opposed spins."]}, "run_times": {"relaxation_and_ground_state": ["The learned potential PET-MAD, first guess at the structure, which DFT may not use (7 atoms): 16 s on 4 vCPUs (AMD EPYC).", "Our DFT code, r²SCAN single point, 10 runs: from 5 s (7 atoms, 192 k-points, light settings) to 41 s (14 atoms, 96 k-points, spin-polarised, light settings) on 4 vCPUs (Intel Xeon), summing to 3.4 min.", "Our DFT code, r²SCAN relaxation (7 atoms, 216 k-points, 4 steps): 12 s on 4 vCPUs (Intel Xeon).", "Our DFT code, r²SCAN single point with band energies (7 atoms, 294 k-points, bands at 144 k-points): 17 s on 4 vCPUs (Intel Xeon).", "Our DFT code, r²SCAN single point with density of states (7 atoms, 108 k-points, 864-point k-mesh for the density of states): 11 s on 4 vCPUs (Intel Xeon).", "Our DFT code, r²SCAN+SOC single point with density of states (7 atoms, 108 k-points, 864-point k-mesh for the density of states): 17 s on 16 vCPUs (Intel Xeon).", "Together these used 22 vCPU-minutes."]}}